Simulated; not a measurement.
{"film": "amorphous In–Ga–Zn oxide (In:Ga:Zn = 1:3:6)", "defect": "one H in an oxygen vacancy", "method": "Plane-wave PAW DFT in VASP 6.6.1, with the potentials In_d, Ga_d_GW, Zn, O and H, at 450 eV, in a periodic amorphous cell of about 72 metal atoms, made self-consistent at the one k-point (¼, ¼, ¼). Each run begins with a rough one in PBEsol, which in a charged cell gives a BRMIX warning, as it starts from neutral atoms. Every run is a single point at a structure that r²SCAN relaxed in our DFT code, in a cell that a learned potential had quenched. A defect's structure is a minimum from a search about one site. It needn't be the lowest there, nor its charge the stable one. The cell has one defect for about 100 O, and a uniform background cancels any charge. Its O are matched to the perfect film's by the least movement, which also names any vacant site, and a distance from the defect is from the nearest of that site and its H. r²SCAN and LAK are meta-GGAs, and HSE06 is a screened hybrid. A shift is a core electron's binding energy, as XPS sees it, less its element's mean in the perfect cell. An initial-state shift has no hole, and is that of the depth of r²SCAN's 1s level, for the metals too. A shift with the hole comes from the cost in total energy of taking an electron from one atom's O 1s, In 3d, Ga 2p or Zn 2p shell and out of the cell, while the valence electrons relax, without spin, and the atoms and the other core electrons are held. That cost less the 1s level's depth is set against its mean over eight O, or two atoms of that metal, drawn at random from the perfect cell, and the difference is added to the initial-state shift. A defect's cell is aligned with the perfect one on the levels of the half of the atoms that lie furthest from the defect. The atoms described are any hydroxyl's O, the nearest metal to any H on metal and, where electrons are trapped, the nearby metal or pair of metals whose spheres gain most s electrons in r²SCAN. Beside an H, those must also match the metals that hold the electrons in our DFT code. If that leaves no O or no metal, the most changed one is added, which is that within 4 Å whose 1s level the defect moves most, up or down. In, Ga and Zn count as bonded to O within 2.65, 2.35 and 2.5 Å, and to H within 2.45, 2.2 and 2.25, and H to O within 1.3.", "film's_making": "The film is modelled by 8 cubic, periodic and stoichiometric cells of 154 atoms, with no surface and no hydrogen of their own. A learned potential cooled each from a melt, at 10 K/ps from 1,900 to 700 K, at no pressure. r²SCAN relaxed the cells to zero pressure, though a cube keeps a shear stress of about 1 GPa, and aged them: it put a vacancy (neutral, and +2) or a proton at each O, or a hydride beside each metal atom, relaxed, undid that and relaxed again, and kept any form that was over 0.04 eV lower with no O–O or metal–metal bond. A wider search can still find lower ones. A sputtered or ALD film isn't made so, and its structure may differ.", "known_errors": "An initial-state shift can have the wrong sign beside a defect: in our first 450 or so defects, r²SCAN's hole added 0.4 to 1.0 eV at a hydroxyl, and took 0.3 to 1.0 eV from a metal with trapped electrons, 0.2 ± 0.1 from a hydride's metal and 0.1 ± 0.2 from an O beside a vacancy. Beside a charged defect that was alone, with no free carriers, the shifts would be roughly 0.2 eV higher for each positive charge and lower for each negative one, which can be 100% of them, and that isn't added. The few drawn atoms leave the zero of the shifts with a hole unsure by about 0.04 eV, or 8% of a shift of 0.5 eV. In five defects' cells, a cutoff of 600 eV or four k-points moved r²SCAN's shifts by at most 0.01 eV, or 2% of their mean size. Between gases, such shifts were within about 5% of those of PySCF with all electrons, though each metal had only two or three gases. No larger cell was tried, and no second code has repeated a film.", "lab_check": "Against hydroxyls' measured O 1s shifts in eight crystalline hydroxides and oxyhydroxides, r²SCAN's were 14% (0.16 eV) off on average, mostly too small, which passes our bar of 25%. LAK's and HSE06's were 12% off. In amorphous InGaZnO₄, ZnGa₂O₄ and ZnAl₂O₄, seven separations of O 1s from a metal's line, less the same in that metal's own oxide, were 92% (0.23 eV) off in r²SCAN, which misses that bar, though the sources themselves scatter by 0.1 to 0.3 eV. The shifts of metal–metal bonds in GaSe and InSe had the right sign and were 33% too small, but are too few for a test. No shift at a vacancy or a hydride was checked.", "series": "XPS shifts: single H atoms in oxygen vacancies in amorphous In–Ga–Zn oxide (In:Ga:Zn = 1:3:6)", "cell": {"name": "cell 2, site 146", "atoms_with_no_defect": "In7 Ga21 Zn42 O84", "side_Å": 12.38, "film's_density_g/cm³": 5.44}, "charge": "+1", "hydrogen_is": "H on metal", "metals_about_the_vacant_site_in_the_perfect_film": "GaZn2", "atoms_within_4_Å_of_the_defect_or_described_below,_by_their_numbers_in_this_cell,_xyz_in_Å": "the vacant site: -0.16 0.06 0.26; H 153: 0.00 0.00 0.00; Ga 8: 0.61 1.16 -0.97; Zn 64: 0.27 -1.71 -0.08; Zn 48: -0.60 -0.42 2.51; Zn 57: -1.17 2.32 1.19; O 144: 0.89 2.16 1.57; O 110: -2.24 -0.69 -1.39; O 136: 0.02 -2.08 1.94; O 99: 2.44 1.10 -0.95; O 141: 0.24 0.79 -2.76; O 113: 2.23 -1.82 0.41; O 101: -1.74 1.04 2.54; O 116: -0.07 2.85 -0.87; O 71: -0.52 -2.96 -1.23; Ga 26: -3.29 0.51 -0.55; O 103: -2.61 2.18 -0.23; In 1: 3.55 0.02 0.44; Zn 39: -1.73 -0.01 -3.18; O 90: -2.50 -2.56 1.15; Ga 24: 1.84 1.52 3.00; O 93: 0.60 0.40 3.85; Zn 53: 1.32 -0.91 -3.38; Ga 11: 1.83 -2.65 2.05; In 0: -2.64 -2.76 -0.92; O 98: 3.11 0.34 2.42", "atoms": [{"line": "O 1s of atom 136", "is": "the most changed O within 4 Å", "neighbours_(and_how_many_O_each_metal_has)": "Zn at 1.86 Å (3 O), Ga at 1.90 Å (4 O), Zn at 1.99 Å (4 O), Zn at 2.07 Å (3 O)", "from_the_defect_Å": 2.73, "in_the_perfect_film": "Ga at 1.87 Å (4 O), Zn at 1.92 Å (3 O), Zn at 1.95 Å (4 O), Zn at 2.14 Å (4 O)", "moved_from_there_Å": 0.09, "initial-state_shift_in_r²SCAN_eV": 0.92, "of_which_the_change_from_the_perfect_film_eV": 0.67, "shift_with_the_hole_eV": {"r²SCAN": 0.89, "LAK": 0.86, "HSE06": 0.91}}, {"line": "Ga 2p of atom 8", "is": "the nearest metal to an H on metal", "neighbours": "O at 1.83, 1.83 and 1.86 Å; H at 1.63 Å; nearest metal Zn at 3.02 Å", "from_the_defect_Å": 1.63, "in_the_perfect_film": "O at 1.79, 1.84, 1.84 and 1.88 Å; nearest metal Zn at 2.94 Å", "moved_from_there_Å": 0.05, "initial-state_shift_in_r²SCAN_eV": 0.69, "of_which_the_change_from_the_perfect_film_eV": 0.74, "shift_with_the_hole_eV": {"r²SCAN": 0.46, "LAK": 0.48, "HSE06": 0.47}}], "other_atoms_within_4_Å": {"columns": "the atom (and its neighbours), its distance from the defect in Å, its initial-state shift in r²SCAN, and the change in that from the perfect film, in eV", "rows": ["Zn 64 (3 O and 1 H, was 4 O) 1.74 1.29 0.91", "Zn 48 (3 O, was 4 O) 2.35 1.08 1.17", "Zn 57 (5 O) 2.65 -0.16 0.28", "O 144 (GaZn2) 2.69 -0.53 0.34", "O 110 (InGaZn) 2.73 -0.27 0.16", "O 99 (InGa2) 2.84 0.68 0.13", "O 141 (GaZn3) 2.88 0.13 0.08", "O 113 (InGaZn2) 2.91 0.81 0.25", "O 101 (Zn4) 2.95 0.04 0.46", "O 116 (InGa2Zn) 2.99 0.44 0.14", "O 71 (InZn2) 3.24 0.25 0.04", "Ga 26 (4 O) 3.27 -0.02 0.00", "O 103 (Ga2Zn2) 3.27 0.22 0.05", "In 1 (5 O) 3.58 0.28 0.06", "Zn 39 (5 O) 3.62 -0.24 0.05", "O 90 (InGaZn) 3.62 -0.30 0.13", "Ga 24 (4 O) 3.69 -0.29 0.17", "O 93 (GaZn3) 3.69 0.03 0.20", "Zn 53 (4 O) 3.74 0.64 0.04", "Ga 11 (4 O) 3.81 0.34 0.29", "In 0 (5 O) 3.93 0.04 0.08", "O 98 (InGaZn) 3.93 -0.25 0.09"]}, "initial-state_shifts_in_r²SCAN_of_the_cell's_83_O": {"mean_change_from_the_perfect_film_of_the_13_within_4_Å_eV": 0.21, "greatest_eV": {"here": 0.92, "at_the_same_sites_in_the_perfect_film": 0.78}, "number_over_+0.8_eV": {"here": 3, "at_the_same_sites_in_the_perfect_film": 0}}, "rough_addition_to_the_shifts_beside_the_defect_if_it_were_alone,_with_no_background_or_free_carriers,_as_a_point_charge_in_the_film's_calculated_static_permittivity_eV": 0.23, "mean_seconds_for_one_hole_on_16_vCPUs,_with_the_last_two_starting_from_r²SCAN's_orbitals": {"the start in PBEsol": 141, "r²SCAN": 184, "LAK": 249, "HSE06": 1728}, "run_times": ["r²SCAN ground state, with core levels and field gradients, in VASP, 2 runs (154 atoms): 357 to 362 s each on 16 vCPUs (AMD EPYC, Intel Xeon).", "single points with a core hole in r²SCAN, then LAK, then HSE06, in VASP, 2 runs (154 atoms): 2,227 to 2,378 s each on 16 vCPUs (AMD EPYC).", "LAK ground state, with core levels and field gradients, in VASP (154 atoms): 514 s on 16 vCPUs (Intel Xeon).", "HSE06 ground state, with core levels and field gradients, in VASP (154 atoms): 2,467 s on 16 vCPUs (AMD EPYC)."]}